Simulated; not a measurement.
{"material": "NbSi₂ on BAs(001)", "family": "semiconductors under one contact", "design": {"semiconductor": "BAs", "face": "(001)", "contact": "NbSi2"}, "name": "NbSi₂ on BAs(001)", "semiconductor": "BAs", "semiconductor_face": "(001)", "contact": "NbSi2", "contact_structure": "CrSi₂ type", "contact_space_group": "P6_222", "spin": "none, so any magnetic order is left out", "terminating_element": null, "segregated_element": null, "method": "Periodic cells of alternating semiconductor and contact, each with two interfaces and its own orientation of the contact, which takes the strain. The learned potential PET-MAD chose each cell's endings and arrangement. Our DFT code then relaxed all but the semiconductor's middle in r²SCAN (PAW, 480 eV). A barrier joins r²SCAN's Fermi level to the bulk's HSE06 band edges through the electrostatic potential in that middle, with spin–orbit coupling in the valence edge. It and the interface energy are means of the cell's two interfaces. The interface energy is against the bulk semiconductor and the strained contact, whose strain energy is the learned potential's, at the chemical potentials given, which are in the middle of any range that is left free, and against the pure element for any added atoms. That with no reservoir has each cell at the potentials that favour it least, of those that the two crystals allow. A relaxation has settled once its forces are under 0.12 eV/Å and the next step promises under 0.03 eV, or once they are under 0.35 eV/Å and two steps have gained under 0.03 eV.", "check_against_measurements": {"summary": "The calculated electron barriers were compared with 84 published values, for cleanly laid metals and a few silicides on 16 semiconductors, and their difference between two semiconductors under one contact was 0.42 eV off (root mean square), or 0.38 eV without two partly finished cases. Diamond, SiC, GaN and ZnO were then set aside, as their barriers had been 0.6 to 1.2 eV off in separate checks of changing the contact, and on the other eleven it was 0.30 eV off, against 0.58 eV for predicting none, with barriers that were 0.16 eV too low on average, and nearly 0.4 eV on ZnS, ZnTe and CdTe. The difference between two contacts on one III–V crystal was worse than predicting none, and so was that between two nitrides or other such compounds on Si or Ge. On Ge, counting a later comparison, six of the seven contacts that were calculated under 0.35 eV measure 0.49 to 0.60. The ordered alloys, InAs, GaSb, AlSb, AlP, BP, BAs, BeTe, CdSe, the polar faces of CdS, compound contacts on any of these but Si and Ge, hole barriers, interface energies and the effect of changing the face are unchecked.", "properties": {"electron barrier": {"bar": "missed, with an error in a change of 0.42 eV, against a bar of 0.40 and 1.50 for predicting no change, once two partly finished cases are counted", "least_change_taken_as_resolved": "0.45 eV"}}, "failed": {"a barrier's change between two contacts on one III–V crystal": "an error in a change of 0.22 eV, against a bar of 0.40 and 0.17 for predicting no change", "a barrier's change between two nitrides or other such compounds on Si or Ge": "an error in a change of 0.36 eV, against a bar of 0.40 and 0.26 for predicting no change"}}, "notes": ["with one cell, the barrier is that of the arrangement found, and another search could give a different one", "arsenic's chemical potential is against its layers as r²SCAN relaxed them, which lie much further apart than in grey arsenic", "every interface is clean and at 0 K; the search lets the outer 3 to 4 Å of each crystal mix, which for a reactive metal can take up most or all of the contact, as that may be only 11 Å thick", "the search is short and can miss the lowest arrangement, and the barriers have no image lowering or band bending", "the k-mesh is shifted to leave out the zone's centre, so states at a band's very edge aren't sampled; a negative barrier means that the Fermi level lies in the band, and its size is rough", "VASP supplied the band edges' small steps from the k-mesh to the true extrema, and the spin–orbit shift"], "caution": "Some of these results are doubtful; see the notes after them.", "electron_barrier_eV": 1.4, "hole_barrier_eV": 0.36, "hse06_band_gap_eV": 1.76, "interface_energy_J_per_m2": 1.4, "interface_energy_with_no_reservoir_J_per_m2": 1.83, "values_are": "means over the cells", "cells_without_a_result": 0, "barrier_standard_error_eV": 0.21, "barrier_standard_error_is": "from the difference between a cell's two interfaces", "chemical_potentials_against_the_elements_eV": {"B": -0.1, "As": -0.1, "Nb": -0.8, "Si": -0.4}, "cells": [{"contact_face": "(10-10)", "contact_strains_percent": [5.9, 2.9], "area_angstrom2": 68.7, "formula": "As62B54Nb22Si37", "electron_barrier_eV": 1.4, "hole_barrier_eV": 0.36, "interface_energy_J_per_m2": 1.4, "rough_electron_barriers_at_the_semiconductors_upper_and_lower_faces_from_the_field_in_its_middle_eV": [1.19, 1.61], "k_mesh": [4, 4, 1], "largest_force_eV_per_angstrom": 0.07, "relaxation_settled": true, "thickest_mixed_layer_angstrom": 1.3, "contact_atoms": 59, "contact_atoms_over_3.6_angstrom_from_the_semiconductors": 35, "structure_from_the_learned_potential": {"lattice_angstrom": [[6.769, 0.0, 0.0], [0.0, 10.154, 0.0], [-1.407, -3.812, 38.11]], "species": ["Nb", "Nb", "Si", "Si", "Si", "Si", "Si", "As", "Nb", "Nb", "Nb", "Nb", "Si", "As", "As", "As", "As", "As", "As", "B", "B", "B", "B", "B", "B", "As", "As", "As", "As", "As", "As", "B", "B", "B", "B", "B", "B", "As", "As", "As", "As", "As", "As", "B", "B", "B", "B", "B", "B", "As", "As", "As", "As", "As", "As", "B", "B", "B", "B", "B", "B", "As", "As", "As", "As", "As", "As", "B", "B", "B", "B", "B", "B", "As", "As", "As", "As", "As", "As", "B", "B", "B", "B", "B", "B", "As", "As", "As", "As", "As", "As", "B", "B", "B", "B", "B", "B", "As", "As", "As", "As", "As", "As", "B", "B", "B", "B", "B", "B", "As", "As", "As", "As", "As", "As", "B", "B", "B", "B", "B", "B", "As", "As", "As", "As", "As", "As", "As", "Si", "Nb", "Nb", "Nb", "Nb", "Si", "Si", "Si", "Si", "Si", "Si", "Nb", "Nb", "Si", "Si", "Si", "Si", "Si", "Si", "Nb", "Nb", "Nb", "Nb", "Si", "Si", "Si", "Si", "Si", "Si", "Nb", "Nb", "Si", "Si", "Si", "Si", "Si", "Si", "Nb", "Nb", "Nb", "Nb", "Si", "Si", "Si", "Si", "Si", "Si"], "cartesian_positions_angstrom": [[2.284, 6.527, -13.118], [2.206, 1.495, -13.089], [6.755, 5.198, -12.529], [4.53, 2.738, -12.356], [6.725, 0.175, -12.313], [4.555, 7.901, -12.307], [2.162, 9.244, -11.801], [2.237, 3.965, -11.785], [0.121, 7.628, -11.144], [4.558, 5.311, -11.153], [6.747, 2.823, -11.116], [4.442, 0.237, -10.985], [2.645, 7.021, -10.511], [6.68, 5.028, -9.247], [3.448, 8.736, -8.991], [3.403, 1.847, -8.945], [3.399, 4.547, -8.958], [6.711, 1.344, -8.916], [0.023, 8.871, -8.895], [1.632, 5.025, -7.928], [5.096, 5.011, -7.816], [1.698, 1.655, -7.751], [1.744, 8.615, -7.757], [5.095, 8.506, -7.747], [5.055, 1.661, -7.686], [1.703, 6.78, -6.715], [5.085, 6.748, -6.659], [1.624, 3.387, -6.609], [5.122, 3.373, -6.551], [5.042, 10.146, -6.488], [1.728, 0.036, -6.484], [3.386, 0.008, -5.3], [3.372, 3.393, -5.417], [3.385, 6.762, -5.449], [0.0, 0.006, -5.346], [0.004, 3.383, -5.345], [0.014, 6.758, -5.451], [3.382, 1.716, -4.174], [3.379, 5.084, -4.214], [3.379, 8.44, -4.187], [0.001, 1.694, -4.166], [0.009, 5.09, -4.195], [0.006, 8.444, -4.201], [5.077, 8.461, -2.992], [5.077, 1.692, -2.992], [5.077, 5.077, -2.992], [1.692, 8.461, -2.992], [1.692, 1.692, -2.992], [1.692, 5.077, -2.992], [5.077, 0.0, -1.795], [5.077, 3.384, -1.795], [5.077, 6.769, -1.795], [1.692, 0.0, -1.795], [1.692, 3.384, -1.795], [1.692, 6.769, -1.795], [0.0, 6.769, -0.598], [0.0, 0.0, -0.598], [0.0, 3.384, -0.598], [3.384, 6.769, -0.598], [3.384, 0.0, -0.598], [3.384, 3.384, -0.598], [0.0, 8.461, 0.598], [0.0, 1.692, 0.598], [0.0, 5.077, 0.598], [3.384, 8.461, 0.598], [3.384, 1.692, 0.598], [3.384, 5.077, 0.598], [1.692, 5.077, 1.795], [1.692, 8.461, 1.795], [1.692, 1.692, 1.795], [5.077, 5.077, 1.795], [5.077, 8.461, 1.795], [5.077, 1.692, 1.795], [1.692, 6.769, 2.992], [1.692, 0.0, 2.992], [1.692, 3.384, 2.992], [5.077, 6.769, 2.992], [5.077, 0.0, 2.992], [5.077, 3.384, 2.992], [3.383, 3.382, 4.193], [3.383, 6.767, 4.197], [3.383, -0.002, 4.194], [0.001, 3.383, 4.178], [-0.0, 6.768, 4.184], [0.0, -0.003, 4.181], [3.384, 5.072, 5.396], [3.382, 8.462, 5.398], [3.382, 1.692, 5.393], [0.002, 5.072, 5.37], [0.001, 8.462, 5.378], [0.0, 1.692, 5.366], [5.094, 1.693, 6.568], [5.096, 5.067, 6.575], [1.671, 1.689, 6.577], [5.089, 8.465, 6.581], [1.674, 5.069, 6.583], [1.678, 8.461, 6.591], [5.105, 6.761, 7.76], [5.1, 0.016, 7.77], [5.091, 3.373, 7.776], [1.656, 3.373, 7.78], [1.679, 6.759, 7.782], [1.668, 0.009, 7.787], [3.371, 3.368, 8.908], [3.409, 6.749, 8.914], [3.395, 0.027, 8.917], [6.763, 6.765, 9.014], [6.756, 0.005, 9.035], [6.753, 3.365, 9.041], [3.437, 8.473, 10.032], [3.382, 5.035, 10.088], [3.362, 1.718, 10.121], [6.739, 5.081, 10.233], [0.017, 8.456, 10.237], [6.736, 1.675, 10.297], [1.823, 8.478, 11.269], [1.722, 5.051, 11.32], [5.029, 8.443, 11.364], [4.998, 5.039, 11.39], [1.733, 1.692, 11.421], [4.962, 1.707, 11.429], [2.137, 6.774, 12.412], [2.16, 10.129, 12.499], [4.647, 6.75, 12.517], [1.85, 3.409, 12.565], [4.737, 10.116, 12.609], [4.82, 3.385, 12.735], [0.709, 7.887, 14.183], [0.152, 3.656, 14.241], [2.979, 9.165, 14.824], [5.343, 1.517, 14.827], [3.113, 3.974, 14.854], [5.47, 6.454, 14.95], [0.779, 0.278, 15.573], [0.985, 5.346, 15.679], [3.062, 1.449, 16.037], [5.324, 9.14, 16.092], [3.164, 6.489, 16.137], [5.28, 4.102, 16.254], [0.825, 2.752, 16.815], [0.858, 7.805, 16.87], [3.088, 4.075, 17.542], [3.09, 9.218, 17.47], [5.318, 1.37, 17.465], [5.341, 6.483, 17.567], [0.832, 5.256, 18.2], [0.834, 0.211, 18.125], [5.376, 4.006, 18.913], [5.362, 9.081, 18.874], [3.051, 6.54, 18.898], [3.063, 1.483, 18.868], [0.831, 2.73, 19.623], [0.832, 7.82, 19.65], [5.333, 6.63, 20.29], [5.339, 1.557, 20.25], [3.09, 3.92, 20.288], [3.091, 8.997, 20.264], [0.836, 5.276, 20.953], [0.83, 0.198, 20.904], [3.09, 6.636, 21.604], [3.097, 1.546, 21.568], [5.338, 3.917, 21.605], [5.336, 9.0, 21.58], [0.826, 7.808, 22.246], [0.841, 2.737, 22.227], [5.354, 6.549, 23.001], [5.381, 1.455, 22.94], [3.055, 9.073, 22.972], [3.055, 4.004, 23.004], [0.834, 5.289, 23.74], [0.839, 0.189, 23.685], [5.323, 9.153, 24.332], [5.371, 4.128, 24.344], [3.086, 6.456, 24.426], [3.099, 1.375, 24.302]]}, "structure_relaxed_in_r2scan": {"lattice_angstrom": [[6.769, 0.0, 0.0], [0.0, 10.154, 0.0], [-1.396, -3.8, 38.152]], "species": ["Nb", "Nb", "Si", "Si", "Si", "Si", "Si", "As", "Nb", "Nb", "Nb", "Nb", "Si", "As", "As", "As", "As", "As", "As", "B", "B", "B", "B", "B", "B", "As", "As", "As", "As", "As", "As", "B", "B", "B", "B", "B", "B", "As", "As", "As", "As", "As", "As", "B", "B", "B", "B", "B", "B", "As", "As", "As", "As", "As", "As", "B", "B", "B", "B", "B", "B", "As", "As", "As", "As", "As", "As", "B", "B", "B", "B", "B", "B", "As", "As", "As", "As", "As", "As", "B", "B", "B", "B", "B", "B", "As", "As", "As", "As", "As", "As", "B", "B", "B", "B", "B", "B", "As", "As", "As", "As", "As", "As", "B", "B", "B", "B", "B", "B", "As", "As", "As", "As", "As", "As", "B", "B", "B", "B", "B", "B", "As", "As", "As", "As", "As", "As", "As", "Si", "Nb", "Nb", "Nb", "Nb", "Si", "Si", "Si", "Si", "Si", "Si", "Nb", "Nb", "Si", "Si", "Si", "Si", "Si", "Si", "Nb", "Nb", "Nb", "Nb", "Si", "Si", "Si", "Si", "Si", "Si", "Nb", "Nb", "Si", "Si", "Si", "Si", "Si", "Si", "Nb", "Nb", "Nb", "Nb", "Si", "Si", "Si", "Si", "Si", "Si"], "cartesian_positions_angstrom": [[2.24, 6.552, -13.111], [2.188, 1.479, -13.119], [6.74, 5.171, -12.549], [4.478, 2.734, -12.358], [6.722, 0.146, -12.309], [4.498, 7.947, -12.32], [2.167, 9.203, -11.879], [2.203, 3.921, -11.785], [0.047, 7.592, -11.17], [4.514, 5.376, -11.221], [6.669, 2.826, -11.102], [4.448, 0.245, -10.998], [2.534, 7.019, -10.5], [6.69, 4.994, -9.233], [3.425, 8.722, -9.014], [3.414, 1.876, -8.955], [3.416, 4.57, -8.97], [6.74, 1.379, -8.893], [0.015, 8.887, -8.917], [1.652, 5.02, -7.93], [5.112, 4.997, -7.824], [1.717, 1.661, -7.751], [1.73, 8.611, -7.778], [5.088, 8.49, -7.772], [5.064, 1.669, -7.694], [1.706, 6.778, -6.717], [5.088, 6.741, -6.661], [1.641, 3.384, -6.604], [5.126, 3.37, -6.542], [5.036, 10.146, -6.51], [1.728, 0.034, -6.496], [3.387, 0.006, -5.306], [3.378, 3.391, -5.41], [3.386, 6.765, -5.453], [-0.003, 0.004, -5.358], [0.01, 3.38, -5.343], [0.018, 6.757, -5.452], [3.383, 1.712, -4.174], [3.379, 5.084, -4.214], [3.381, 8.439, -4.189], [0.0, 1.69, -4.168], [0.01, 5.088, -4.196], [0.005, 8.445, -4.205], [5.077, 8.461, -2.992], [5.077, 1.692, -2.992], [5.077, 5.077, -2.992], [1.692, 8.461, -2.992], [1.692, 1.692, -2.992], [1.692, 5.077, -2.992], [5.077, 0.0, -1.795], [5.077, 3.384, -1.795], [5.077, 6.769, -1.795], [1.692, 0.0, -1.795], [1.692, 3.384, -1.795], [1.692, 6.769, -1.795], [0.0, 6.769, -0.598], [0.0, 0.0, -0.598], [0.0, 3.384, -0.598], [3.384, 6.769, -0.598], [3.384, 0.0, -0.598], [3.384, 3.384, -0.598], [0.0, 8.461, 0.598], [0.0, 1.692, 0.598], [0.0, 5.077, 0.598], [3.384, 8.461, 0.598], [3.384, 1.692, 0.598], [3.384, 5.077, 0.598], [1.692, 5.077, 1.795], [1.692, 8.461, 1.795], [1.692, 1.692, 1.795], [5.077, 5.077, 1.795], [5.077, 8.461, 1.795], [5.077, 1.692, 1.795], [1.692, 6.769, 2.992], [1.692, 0.0, 2.992], [1.692, 3.384, 2.992], [5.077, 6.769, 2.992], [5.077, 0.0, 2.992], [5.077, 3.384, 2.992], [3.385, 3.385, 4.194], [3.385, 6.77, 4.197], [3.384, 0.002, 4.194], [0.003, 3.386, 4.179], [0.002, 6.771, 4.182], [0.002, 0.0, 4.183], [3.388, 5.075, 5.396], [3.388, 8.464, 5.396], [3.386, 1.694, 5.394], [0.006, 5.078, 5.37], [0.007, 8.462, 5.377], [0.004, 1.696, 5.366], [5.1, 1.699, 6.57], [5.102, 5.075, 6.576], [1.676, 1.696, 6.579], [5.096, 8.465, 6.578], [1.68, 5.077, 6.584], [1.687, 8.464, 6.593], [5.107, 6.767, 7.766], [5.108, 0.014, 7.763], [5.102, 3.382, 7.773], [1.667, 3.386, 7.778], [1.687, 6.764, 7.789], [1.679, 0.013, 7.783], [3.385, 3.382, 8.907], [3.415, 6.758, 8.933], [3.408, 0.031, 8.911], [6.768, 6.776, 9.014], [6.766, 0.009, 9.025], [6.765, 3.379, 9.037], [3.433, 8.489, 10.051], [3.394, 5.039, 10.114], [3.402, 1.724, 10.101], [6.747, 5.089, 10.234], [0.017, 8.467, 10.232], [6.768, 1.683, 10.276], [1.811, 8.48, 11.292], [1.723, 5.069, 11.331], [5.027, 8.472, 11.365], [5.019, 5.066, 11.413], [1.787, 1.683, 11.378], [5.001, 1.726, 11.419], [2.104, 6.779, 12.447], [2.162, 10.138, 12.521], [4.653, 6.788, 12.53], [1.88, 3.391, 12.528], [4.762, 10.164, 12.586], [4.896, 3.398, 12.762], [0.7, 7.945, 14.232], [0.281, 3.452, 14.229], [2.979, 9.183, 14.859], [5.286, 1.52, 14.867], [3.169, 3.95, 14.835], [5.442, 6.516, 14.994], [0.777, 0.272, 15.645], [0.889, 5.247, 15.692], [3.026, 1.437, 16.114], [5.32, 9.183, 16.148], [3.115, 6.411, 16.165], [5.316, 4.144, 16.27], [0.783, 2.72, 16.847], [0.824, 7.759, 16.896], [3.054, 4.069, 17.551], [3.048, 9.194, 17.521], [5.295, 1.388, 17.509], [5.327, 6.492, 17.604], [0.798, 5.27, 18.238], [0.787, 0.232, 18.17], [5.345, 3.993, 18.933], [5.343, 9.063, 18.893], [3.035, 6.526, 18.92], [3.037, 1.472, 18.904], [0.805, 2.734, 19.656], [0.804, 7.813, 19.675], [5.319, 6.607, 20.317], [5.319, 1.536, 20.275], [3.06, 3.922, 20.307], [3.059, 8.99, 20.289], [0.812, 5.271, 20.976], [0.812, 0.19, 20.941], [3.066, 6.612, 21.642], [3.055, 1.533, 21.613], [5.324, 3.908, 21.628], [5.319, 9.003, 21.615], [0.802, 7.806, 22.263], [0.822, 2.737, 22.246], [5.342, 6.56, 23.04], [5.363, 1.453, 22.963], [3.027, 9.067, 23.01], [3.044, 4.002, 23.035], [0.818, 5.289, 23.762], [0.805, 0.191, 23.719], [5.307, 9.151, 24.365], [5.352, 4.108, 24.362], [3.076, 6.47, 24.444], [3.08, 1.387, 24.323]]}}], "notes_on_the_results": {"notes": ["in cell 1 the two interfaces together are rich in the semiconductor's anions, as the search could choose among a face's endings and add atoms; a real contact with fewer to draw on could have another barrier", "at hole barriers under 0.23 eV the Fermi level is inside r²SCAN's own valence band, whose holes may hold the barrier up", "the search could add or remove atoms at the chemical potentials given, as if from a reservoir, and the interface energy includes what that gained; had the two crystals been their only source, with pure elements left over, the same cells would give 1.83 J/m², or less if those elements reacted in turn"]}, "run_times": ["structure search with the learned potential PET-MAD (175 atoms): 1,337 s on 16 vCPUs (AMD EPYC).", "r²SCAN relaxation in our DFT code (175 atoms): 224 s on 16 vCPUs (AMD EPYC).", "r²SCAN single point in our DFT code (175 atoms): 779 s on 16 vCPUs (AMD EPYC)."]}